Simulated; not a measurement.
{"formula": "Y2Se3", "space_group": "Fddd", "property": "Seebeck coefficient against doping and temperature", "of": {"carriers": "electrons"}, "method": {"name": "Boltzmann equation at a constant relaxation time, on r²SCAN's bands with spin–orbit coupling and without rVV10", "program": "The DFT code and BoltzTraP2 26.3.1", "known_error": "In our only tests with gaps over 1 eV in r²SCAN, on three oxides and TiCoSb, whose gaps reach 2.2 eV, it fell short of all 14 measured coefficients, typically by a third. Our checks add no k-points between the lines that a note describes, so a value can occasionally be off by several times what they show, above all where many bands cross near an edge, as in a supercell."}, "notes": ["Each mass is that of one parabolic band with as many electrons and the same conductivity or Seebeck coefficient.", "The values without an axis are for grains of all orientations side by side.", "While one sign of carrier conducts, the coefficient depends on how the relaxation time changes with energy, and not on its length. The second set of values has scattering in proportion to the density of states, which in doped crystals missed measurements by more, nearly always falling short, and sometimes had the wrong sign.", "The highest power factor is sought among the dopings of 10¹⁷ to 10²¹ per cm³ that give the coefficient the carriers' own sign, and leave the Fermi level within 0.5 eV of the gap.", "Doping only moves the Fermi level in the static crystal's bands, which is crude at 10²¹ per cm³. Phonon drag and polarons are left out, and whether the crystal can be so doped or so heated isn't calculated.", "The remaining notes are on the crystal's structure and ground state.", "The gap in r²SCAN+rVV10 is typically 20 to 30% too narrow, by our tests."], "structure": {"origin_choice": 2, "cell": {"a": 8.176, "b": 11.46, "c": 24.404}, "sites": [["Y", "16g", 0.125, 0.125, 0.0409], ["Y", "16g", 0.125, 0.125, 0.3779], ["Se", "16e", 0.368, 0.125, 0.125], ["Se", "32h", 0.1178, 0.3729, 0.2063]], "relaxed_in": "r²SCAN+rVV10", "starting_structure": "a calculated one from the Materials Project"}, "values": {"net_doping_per_cm3": [1e+18, 1e+19, 1e+20, 1e+21], "seebeck_coefficient_microvolt_per_K": {"300 K": [-493, -299, -130, -29], "600 K": [-591, -393, -205, -61], "900 K": [-644, -446, -252, -89]}, "seebeck_coefficient_with_scattering_by_density_of_states_microvolt_per_K": {"300 K": [-430, -237, -86, -13], "600 K": [-531, -335, -155, -31], "900 K": [-588, -391, -201, -50]}, "seebeck_coefficient_by_axis_microvolt_per_K": {"a": {"300 K": [-502, -308, -137, -32], "600 K": [-600, -403, -213, -64], "900 K": [-653, -455, -260, -93]}, "b": {"300 K": [-484, -290, -124, -24], "600 K": [-583, -386, -200, -54], "900 K": [-637, -439, -246, -83]}, "c": {"300 K": [-498, -303, -131, -31], "600 K": [-589, -392, -201, -64], "900 K": [-641, -443, -249, -92]}}, "conductivity_over_relaxation_time_1e18_per_ohm_m_s": {"300 K": [0.067, 0.66, 6.4, 52], "600 K": [0.063, 0.62, 6.1, 50], "900 K": [0.059, 0.59, 5.7, 49]}, "conductivity_over_relaxation_time_by_axis_1e18_per_ohm_m_s": {"a": {"300 K": [0.061, 0.62, 6.3, 59], "600 K": [0.062, 0.62, 6.2, 57], "900 K": [0.061, 0.61, 6.1, 55]}, "b": {"300 K": [0.081, 0.8, 7.3, 55], "600 K": [0.071, 0.71, 6.8, 53], "900 K": [0.065, 0.65, 6.3, 50]}, "c": {"300 K": [0.057, 0.57, 5.7, 41], "600 K": [0.054, 0.54, 5.3, 41], "900 K": [0.05, 0.5, 4.9, 41]}}, "undoped_seebeck_coefficient_microvolt_per_K": {"900 K": -357}, "undoped_seebeck_coefficient_with_scattering_by_density_of_states_microvolt_per_K": {"900 K": -372}, "undoped_seebeck_coefficient_by_axis_microvolt_per_K": {"a": {"900 K": -385}, "b": {"900 K": -369}, "c": {"900 K": -309}}, "undoped_conductivity_over_relaxation_time_1e18_per_ohm_m_s": {"900 K": 0.00064}, "undoped_conductivity_over_relaxation_time_by_axis_1e18_per_ohm_m_s": {"a": {"900 K": 0.00066}, "b": {"900 K": 0.0007}, "c": {"900 K": 0.00057}}, "undoped_carriers_of_each_sign_per_cm3": {"900 K": 7300000000000000.0}, "fermi_level_above_the_conduction_band_bottom_eV": {"300 K": [-0.08, -0.02, 0.07, 0.31], "600 K": [-0.22, -0.1, 0.04, 0.31], "900 K": [-0.38, -0.2, -0.01, 0.29]}, "conductivity_mass_in_electron_masses": {"300 K": [0.42, 0.42, 0.44, 0.55], "600 K": [0.45, 0.45, 0.46, 0.56], "900 K": [0.48, 0.48, 0.49, 0.58]}, "seebeck_mass_in_electron_masses": {"300 K": [1.0, 1.0, 1.1, 0.97], "600 K": [1.1, 1.1, 1.1, 1.0], "900 K": [1.1, 1.1, 1.1, 1.0]}, "highest_power_factor_over_relaxation_time_1e10_W_per_m_K2_s": {"300 K": 11, "600 K": 28, "900 K": 46}, "doping_at_that_power_factor_per_cm3": {"300 K": 1e+20, "600 K": 2e+20, "900 K": 4e+20}, "seebeck_coefficient_at_that_power_factor_microvolt_per_K": {"300 K": -125, "600 K": -146, "900 K": -152}, "gap_of_these_bands_eV": 1.54}, "ground_state": {"method": "r²SCAN+rVV10", "program": "dft", "energy_above_hull_meV_per_atom": 0, "magnetic_order": "none"}, "notes_on_the_results": {"notes": ["The bands have a gap of 1.54 eV, against a gap of 1.67 eV without spin–orbit coupling.", "The sums count the calculated bands' states within 1.2 eV of the band edges, with BoltzTraP2's limit on the Fermi function's argument (fd._FD_XMAX) set to 60. For the second set, our script finds the mean squared velocity at each energy in bins of 0.005 meV, on up to eight randomly shifted k-meshes.", "BoltzTraP2 interpolated the bands from 855 k-points that symmetry leaves distinct, and misses further points near the edges by about 1 meV. The crystal's lattice planes lie up to 12.2 Å apart, so each k-point near a band edge was put on a line of 16 across the zone, at right angles to those planes. As a check, the sums were repeated with lines of half as many, and with a Fourier series that is smoother from one line to the next, each time with other random shifts. That changes the given tables of Seebeck coefficients and conductivities by 2% or less, with a coefficient's size taken as at least 86 μV/K and at most 500.", "The undoped values hang on the gap, and the coefficient above all on the assumption that electrons and holes have the same relaxation time. At 900 K they hold only for a perfect crystal, since a real one's defects can outnumber so few carriers. At 300 and 600 K so few carriers cross the gap that they aren't given."]}, "run_times": {"this_property": ["r²SCAN single point (20 atoms, 25 k-points): 19 s on 4 vCPUs (AMD EPYC).", "r²SCAN single point (20 atoms, 96 k-points): 13 s on 16 vCPUs (AMD EPYC).", "r²SCAN single point with band energies (20 atoms, 25 k-points, bands at 33 k-points): 14 s on 16 vCPUs (AMD EPYC).", "r²SCAN single point with band energies (20 atoms, 25 k-points, bands at 8 k-points): 22 s on 4 vCPUs (AMD EPYC).", "r²SCAN+SOC single point with band energies, 3 runs (20 atoms, 25 k-points): from 43 s (bands at 26 k-points) to 2.6 min (bands at 124 k-points) on 16 vCPUs (AMD EPYC), summing to 5.7 min.", "r²SCAN+SOC single point with band energies, 5 runs (20 atoms, 25 k-points, bands at 127 k-points): 2.2 to 4.7 min each on 16 vCPUs (Intel Xeon), summing to 19 min.", "BoltzTraP2, band interpolation and Boltzmann transport, 3 runs (20 atoms, 16 bands): from 6 s (451 irreducible k-points) to 13 s (855 irreducible k-points) on 4 vCPUs (AMD EPYC), summing to 29 s.", "Together these used 6.7 vCPU-hours."]}}